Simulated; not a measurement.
{"formula": "Li2TiF6", "space_group": "P4_2/mnm", "property": "lattice thermal conductivity", "of": {"temperature_K": 300}, "method": {"name": "the phonons' Boltzmann equation with three-phonon, four-phonon and isotope scattering, and wave-like tunnelling between branches, on forces from r²SCAN", "program": "The DFT code, phono3py 4.13 and FourPhonon 1.3, with our own scripts for the force constants", "known_error": "In our test of r²SCAN near 300 K on 7 crystals with such strongly damped phonons, it was typically a factor of 1.4 from the measured value, and mostly too low."}, "notes": ["The conductivity is a mean over directions, for the perfect lattice as it is at 0 K, whether or not that survives to this temperature.", "The force constants were fitted to the forces in 66 randomly displaced supercells, with Born charges found by perturbation theory with r²SCAN.", "The strongest bonds set the cubic forces' share, which says little of a loosely held atom.", "The carriers' medians are weighted by the heat that each mode carries, and that of the free path needn't be the product of the other two. These medians follow whichever modes still carry the heat, so more scattering can raise them.", "Branches are counted from the lowest at each wavevector.", "The phonons' mesh has 405 wavevectors, and a listed mode's share of the heat is that of all its equivalent wavevectors together. The modes nearest Γ also stand for the longer waves that the mesh misses, so their shares, and those of the lowest frequencies, depend on the mesh.", "Tunnelling between branches is in the conductivity, and is left out of the shares of the heat and of the medians.", "An element's sites are numbered in the order in which the structure lists them.", "Wavevectors q are in the reciprocal axes of the conventional cell.", "The remaining notes are on the crystal's structure and ground state.", "The gap of a halide in r²SCAN is typically 25 to 35% too narrow, by our tests."], "caution": "Some of these results are doubtful; see the notes after them.", "values": {"conductivity_W_per_m_K": 2.8, "conductivity_by_axis_W_per_m_K": {"a": 3.1, "b": 3.1, "c": 2.2}, "isotopically_pure_conductivity_W_per_m_K": 2.8, "conductivity_in_100_nm_grains_W_per_m_K": 2.5, "conductivity_by_axis_within_one_100_nm_grain_W_per_m_K": {"a": 2.8, "b": 2.8, "c": 2.0}, "frequency_below_which_heat_is_carried_in_100_nm_grains_cm-1": {"50%": 93, "90%": 291}, "percent_of_heat_by_the_lowest_three_branches_in_100_nm_grains": 53, "lattice_thermal_diffusivity_mm2_per_s": 0.87, "isochoric_heat_capacity_MJ_per_m3_K": 3.19, "heat_carriers": {"median_free_path_nm": 5.1, "median_speed_km_per_s": 2.7, "median_lifetime_ps": 1.9, "percent_of_heat_capacity_that_carries_half_the_heat": 2.3}, "frequency_below_which_heat_is_carried_cm-1": {"50%": 87, "90%": 270}, "percent_of_heat_by_frequency_cm-1": {"0 to 100": 59, "100 to 200": 25, "200 to 300": 7, "300 to 400": 1, "400 to 500": 1, "500 to 600": 3, "over 600": 3}, "percent_of_heat_by_branch": {"1": 28, "2": 15, "3": 15, "4": 5, "5": 4, "6": 4, "7 to 54": 30}, "modes_that_carry_the_most_heat": [{"branch": 3, "at": "q = (1/9, 0, 0)", "equivalent_wavevectors": 4, "frequency_cm-1": 43, "speed_km_per_s": 5.1, "lifetime_ps": 7.6, "percent_of_heat": 3.7}, {"branch": 1, "at": "q = (1/9, 0, 1/5)", "equivalent_wavevectors": 8, "frequency_cm-1": 37, "speed_km_per_s": 3.3, "lifetime_ps": 9.3, "percent_of_heat": 3.1}, {"branch": 1, "at": "q = (1/9, 1/9, 0)", "equivalent_wavevectors": 4, "frequency_cm-1": 29, "speed_km_per_s": 2.7, "lifetime_ps": 26, "percent_of_heat": 3.0}, {"branch": 3, "at": "q = (1/9, 0, 1/5)", "equivalent_wavevectors": 8, "frequency_cm-1": 59, "speed_km_per_s": 5.0, "lifetime_ps": 3.4, "percent_of_heat": 2.6}, {"branch": 1, "at": "q = (1/9, 0, 0)", "equivalent_wavevectors": 4, "frequency_cm-1": 25, "speed_km_per_s": 3.1, "lifetime_ps": 14, "percent_of_heat": 2.5}, {"branch": 1, "at": "q = (1/9, 1/9, 1/5)", "equivalent_wavevectors": 8, "frequency_cm-1": 38, "speed_km_per_s": 2.9, "lifetime_ps": 10, "percent_of_heat": 2.4}, {"branch": 1, "at": "q = (2/9, 1/9, 1/5)", "equivalent_wavevectors": 16, "frequency_cm-1": 57, "speed_km_per_s": 3.2, "lifetime_ps": 3.7, "percent_of_heat": 1.7}, {"branch": 2, "at": "q = (1/9, 0, 1/5)", "equivalent_wavevectors": 8, "frequency_cm-1": 39, "speed_km_per_s": 3.5, "lifetime_ps": 4.1, "percent_of_heat": 1.6}], "heat_capacity_weighted_anharmonic_linewidth_percent_of_frequency": 6.5, "cubic_forces_at_classical_thermal_displacements_percent_of_harmonic": 20, "four_phonon_percent_of_heat_carrying_phonons_scattering": 14, "tunnelling_percent_of_conductivity": 21}, "structure": {"cell": {"a": 4.623, "c": 8.876}, "sites": [["Li", "4e", 0, 0, 0.3384], ["Ti", "2a", 0, 0, 0], ["F", "4f", 0.2874, 0.2874, 0], ["F", "8j", 0.3056, 0.3056, 0.3452]], "relaxed_in": "r²SCAN", "starting_structure": "a measured one from the Crystallography Open Database"}, "ground_state": {"method": "r²SCAN", "program": "dft", "energy_above_hull_meV_per_atom": 0, "magnetic_order": "none"}, "notes_on_the_results": {"notes": ["The conductivity would be 15% higher without four-phonon scattering, and unchanged in the relaxation-time approximation.", "Our own correction for the longest sound waves, which phono3py's mesh samples poorly, gives 8% of the conductivity.", "The grains' walls are taken to scatter every phonon. The conductivity in grains includes 0.59 W/(m K) of tunnelling, which was calculated again with the walls' scattering added to the modes' widths. The values by axis within one grain include tunnelling.", "Tunnelling isn't calculated again for the mean values without four-phonon scattering and with one isotope of each element, but is held at 0.58 W/(m K).", "By the fitted force constants, the lowest optical mode at Γ is 68 cm⁻¹, moving the atoms mostly perpendicular to c, with 100% of its kinetic energy on F (59% on F2 and 41% on F1); and the lowest mode of the waves that double the cell, at Z, is 56 cm⁻¹, moving the atoms mostly perpendicular to c, with 63% of its kinetic energy on F (40% on F2 and 23% on F1) and 30% on Ti. A mode can be low because its atoms are heavy, so these shares needn't show which atom is held most loosely.", "At 300 K its phonons are strongly damped. Heat then also shifts their frequencies, which is left out, and can change the value by a third or more.", "A separate calculation of its harmonic spectrum, by frozen waves, found no imaginary mode at its own wavevectors."]}, "run_times": {"this_property": ["Drawing of randomly displaced supercells: 2 s on 4 vCPUs (AMD EPYC).", "r²SCAN single point, 20 runs: from 20 s (54 atoms, 2×2×2 k-mesh) to 32 s (72 atoms, 4 k-points) on 4 vCPUs (AMD EPYC), summing to 7.8 min.", "r²SCAN single point, 50 runs: from 7 s (72 atoms, 6 k-points) to 20 s (90 atoms, 2×2×2 k-mesh) on 16 vCPUs, summing to 10 min.", "r²SCAN DFPT permittivity and Born charges with their ground state (18 atoms, 75 k-points, further k-points of its own for the field's response): 8 s on 16 vCPUs (AMD EPYC).", "phono3py and FourPhonon, phonon Boltzmann transport with three-phonon scattering and randomly sampled four-phonon processes, after a fit of force constants to given forces (18 atoms, 405 three-phonon q-points): 2.9 min on 16 vCPUs (Intel Xeon).", "Together these used 4.1 vCPU-hours."]}}